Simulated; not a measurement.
{"formula": "SrV4O9", "space_group": "P4/n", "property": "Raman spectrum", "method": {"name": "harmonic modes at Γ, from force constants by displacements in r²SCAN+U, and Raman tensors by perturbation theory in PBEsol, with Placzek's formula for a powder's areas at 532 nm and 300 K, off resonance", "program": "The DFT code, with our own scripts for the modes, their symmetries and their areas", "known_error": "In our tests on 11 magnets with a gap, ten of them with a U, half of 62 measured Raman lines were met within 1.2%, and nine in ten within 3.8%."}, "notes": ["Those differ slightly, which adds to the error of any difference between the runs, and can by itself fail a check.", "Strongest means of largest area. Widths aren't calculated, and a narrow line may stand taller.", "At third order the DFT code takes a magnet only in a GGA without a U, whose gap is usually far too narrow, and the response may then be several times too large. So the lines' areas, the permittivity and any longitudinal frequency are unsettled, and nothing that rests on them counts as a value.", "Only a few kinds of bond are examined in naming a mode's motion, so it may also stretch others.", "Scattering by magnons is left out.", "The remaining notes are on the crystal's structure and ground state.", "r²SCAN+U can choose the wrong magnetic order, or give one to a crystal that really has none.", "A U can give moments to a compound with one d electron that really has none, as it does the metal SrVO₃, and VO₂, whose ions really pair."], "caution": "Some of these results are doubtful; see the notes after them.", "values": {"lines_allowed_by_symmetry": 31, "strongest_line_cm-1": null, "strongest_line_percent_of_area": null, "strongest_line_efficiency_1e-9_per_cm_per_sr": null, "total_efficiency_1e-9_per_cm_per_sr": null, "lines": [{"frequency_cm-1": 99, "symmetry": "Eg", "area_percent_of_strongest": null, "kinetic_energy_and_motion": "Sr 56%, O 29%, V 15%"}, {"frequency_cm-1": 118, "symmetry": "Ag", "area_percent_of_strongest": null, "kinetic_energy_and_motion": "Sr 64%, V 20%, O 16%"}, {"frequency_cm-1": 138, "symmetry": "Bg", "area_percent_of_strongest": null, "kinetic_energy_and_motion": "O 55%, V 45%"}, {"frequency_cm-1": 158, "symmetry": "Ag", "area_percent_of_strongest": null, "kinetic_energy_and_motion": "O 50%, Sr 27%, V 23%"}, {"frequency_cm-1": 167, "symmetry": "Eg", "area_percent_of_strongest": null, "kinetic_energy_and_motion": "V 40%, O 35%, Sr 25%"}, {"frequency_cm-1": 179, "symmetry": "Bg", "area_percent_of_strongest": null, "kinetic_energy_and_motion": "O 63%, V 37%"}, {"frequency_cm-1": 205, "symmetry": "Ag", "area_percent_of_strongest": null, "kinetic_energy_and_motion": "O 80%, V 18%"}, {"frequency_cm-1": 207, "symmetry": "Eg", "area_percent_of_strongest": null, "kinetic_energy_and_motion": "O 69%, V 21%"}, {"frequency_cm-1": 238, "symmetry": "Eg", "area_percent_of_strongest": null, "kinetic_energy_and_motion": "O 47%, V 46%"}, {"frequency_cm-1": 244, "symmetry": "Bg", "area_percent_of_strongest": null, "kinetic_energy_and_motion": "O 79%, V 21%"}, {"frequency_cm-1": 267, "symmetry": "Ag", "area_percent_of_strongest": null, "kinetic_energy_and_motion": "O 53%, V 41%"}, {"frequency_cm-1": 286, "symmetry": "Bg", "area_percent_of_strongest": null, "kinetic_energy_and_motion": "O 59%, V 41%"}, {"frequency_cm-1": 291, "symmetry": "Eg", "area_percent_of_strongest": null, "kinetic_energy_and_motion": "O 74%, V 25%"}, {"frequency_cm-1": 329, "symmetry": "Ag", "area_percent_of_strongest": null, "kinetic_energy_and_motion": "V 63%, O 37%"}, {"frequency_cm-1": 340, "symmetry": "Eg", "area_percent_of_strongest": null, "kinetic_energy_and_motion": "V 54%, O 45%"}, {"frequency_cm-1": 340, "symmetry": "Bg", "area_percent_of_strongest": null, "kinetic_energy_and_motion": "O 86%"}, {"frequency_cm-1": 379, "symmetry": "Ag", "area_percent_of_strongest": null, "kinetic_energy_and_motion": "O 62%, V 38%"}, {"frequency_cm-1": 380, "symmetry": "Bg", "area_percent_of_strongest": null, "kinetic_energy_and_motion": "O 81%, V 19%"}, {"frequency_cm-1": 408, "symmetry": "Eg", "area_percent_of_strongest": null, "kinetic_energy_and_motion": "O 70%, V 30%"}, {"frequency_cm-1": 415, "symmetry": "Ag", "area_percent_of_strongest": null, "kinetic_energy_and_motion": "V 60%, O 39%"}, {"frequency_cm-1": 438, "symmetry": "Bg", "area_percent_of_strongest": null, "kinetic_energy_and_motion": "V 54%, O 46%"}, {"frequency_cm-1": 492, "symmetry": "Eg", "area_percent_of_strongest": null, "kinetic_energy_and_motion": "O 77%, V 23%"}, {"frequency_cm-1": 513, "symmetry": "Bg", "area_percent_of_strongest": null, "kinetic_energy_and_motion": "O 63%, V 37%"}, {"frequency_cm-1": 529, "symmetry": "Ag", "area_percent_of_strongest": null, "kinetic_energy_and_motion": "O 99%"}, {"frequency_cm-1": 560, "symmetry": "Eg", "area_percent_of_strongest": null, "kinetic_energy_and_motion": "O 93%"}, {"frequency_cm-1": 594, "symmetry": "Ag", "area_percent_of_strongest": null, "kinetic_energy_and_motion": "O 89%"}, {"frequency_cm-1": 680, "symmetry": "Bg", "area_percent_of_strongest": null, "kinetic_energy_and_motion": "O 92%"}, {"frequency_cm-1": 690, "symmetry": "Eg", "area_percent_of_strongest": null, "kinetic_energy_and_motion": "O 86%"}, {"frequency_cm-1": 980, "symmetry": "Bg", "area_percent_of_strongest": null, "kinetic_energy_and_motion": "O 76%, V 24%; stretches V–O"}, {"frequency_cm-1": 1000, "symmetry": "Eg", "area_percent_of_strongest": null, "kinetic_energy_and_motion": "O 75%, V 25%; stretches V–O"}, {"frequency_cm-1": 1035, "symmetry": "Ag", "area_percent_of_strongest": null, "kinetic_energy_and_motion": "O 74%, V 26%; stretches V–O"}], "optical_modes_by_where_symmetry_allows_them": {"Raman": "10Ag + 10Bg + 11Eg", "infrared": "10Au + 10Eu", "neither Raman nor infrared": "9Bu"}, "mean_electronic_permittivity_in_PBEsol": null}, "structure": {"origin_choice": 2, "cell": {"a": 8.352, "c": 5.331}, "sites": [["Sr", "2c", 0.25, 0.25, 0.3546], ["V", "8g", 0.0373, 0.6589, 0.1205], ["O", "2a", 0.25, 0.75, 0], ["O", "8g", 0.0065, 0.6739, 0.4171], ["O", "8g", 0.0421, 0.1426, 0.0314]], "relaxed_in": "r²SCAN+U (U = 1 eV on V)", "starting_structure": "a measured one from the Crystallography Open Database"}, "ground_state": {"method": "r²SCAN+U", "program": "dft", "energy_above_hull_meV_per_atom": 17, "magnetic_order": "antiferromagnetic", "kind_of_order_is_decided_in_this_method": false}, "notes_on_the_results": {"notes": ["By the unsettled areas, the line of largest area, at 379 cm⁻¹ and of symmetry Ag, has an efficiency of 1846 × 10⁻⁹ per cm and steradian, and 25% of the area of all the lines. Together, they have 7255 × 10⁻⁹ per cm and steradian.", "The line at 1035 cm⁻¹ is 92% as strong as the strongest, so a small error could make them change places.", "In the vibration at 379 cm⁻¹, with the largest move of an atom taken as 0.1 Å, the first-order changes of length include −0.03 to +0.08 Å for Sr–O (2.54 to 2.61 Å long, and changing most at 2.61).", "With a least direct gap of only 0.94 eV in PBEsol, the Raman strengths are rough, and in our test a gap of 1.2 eV gave ZnO the wrong strongest line. They grow fast as a gap narrows, so any error in the gap shows in them, and a laser of 2.33 eV that is near the real gap, or above it, gives other strengths, by resonance.", "A separate calculation of its harmonic spectrum, by frozen waves, found no imaginary mode at its own wavevectors.", "The remaining notes are on the crystal's structure and ground state.", "The magnetic order is undecided, since the lowest states are too close to rank with confidence."]}, "run_times": {"this_property": ["r²SCAN+U finite-difference Γ-point phonons with their ground state (28 atoms, 54 k-points, spin-polarised): 27 min on 16 vCPUs (AMD EPYC).", "PBEsol single point (28 atoms, 24 k-points, spin-polarised): 21 s on 4 vCPUs (AMD EPYC).", "PBEsol DFPT Raman tensors and χ⁽²⁾ with their ground state (28 atoms, 45 k-points, 96-point k-mesh for the field's response in a reduced basis, spin-polarised): 41 min on 16 vCPUs (AMD EPYC).", "PBEsol single point (28 atoms, 24 k-points, spin-polarised): 32 s on 4 vCPUs (AMD EPYC).", "PBEsol single point (28 atoms, 128 k-points, spin-polarised): 46 s on 16 vCPUs (AMD EPYC).", "PBEsol single point with band energies, 2 runs (28 atoms, 128 k-points, spin-polarised): 42 s (bands at 25 k-points) and 83 s (bands at 127 k-points) on 16 vCPUs (AMD EPYC).", "Together these used 19 vCPU-hours."]}}